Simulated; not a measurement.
{"stack_from_the_bottom_up": "W(110) | C54 TiSi2(001)", "subject": "The electrical resistance and the adhesion of a clean, sharp join of two conductors, as at the floor of a via in a chip's wiring.", "series": ["Sharp joins with W(110) (what changes is the other conductor, and with it the match of the lattices)", "Sharp joins with C54 TiSi2(001) (what changes is the other conductor, and with it the match of the lattices)"], "method": {"structure": "Plane-wave PAW r²SCAN in our DFT code, at 0 K, with a smooth cutoff centred on 450 eV and no spin–orbit coupling. The slab has 115 atoms and 78 Å², with vacuum beyond it and a dipole correction. Its crystals share one plane lattice, at which each bulk was relaxed along the normal. Each lead's outer planes keep that bulk's spacing, and the upper ones move as one block. The rest was relaxed with 12 k-points in the plane and 0.2 eV of Gaussian smearing, without spin.", "search": "The learned potentials PET-MAD-XS and PET-MAD proposed forms, in 360 relaxations and short anneals. Those varied each crystal's translation and twin, and the number of each lead's atoms at its face (by whole formula units), which come from or go to its bulk. 2 of 2 independent searches ended within 0.01 J/m² of PET-MAD's lowest. r²SCAN relaxed 5 forms, and the lowest that kept both leads' crystals whole is given. The faces, their terminations and orientation, and the repeat were chosen, and not searched. The interfaces were kept sharp, so mixing and reaction weren't tried.", "resistance": "Landauer transmission at zero bias between two semi-infinite perfect crystals, from plane-wave PAW DFT in our DFT code, in r²SCAN, PBEsol, LAK (the meta-GGA of Lebeda, Aschebrock and Kümmel) and PBEsol+SOC (with spin–orbit coupling), all on one structure. The junction's potential comes from a slab of 242 atoms, with about 15 Å or more of each crystal, k-points that span 38 Å or more, a Gaussian smearing of 0.1 eV and no search for lower electronic states. Each crystal's potential comes from a bulk run of its own. The plane waves fade out smoothly around 360 eV in r²SCAN, 330 eV in PBEsol, 570 eV in LAK and 330 eV in PBEsol+SOC. The conductance per area, G, is averaged over the electrons' energies at 300 K, with the atoms at rest, and is summed over 62 inequivalent k-points in r²SCAN, on a fixed mesh of 12×10. With G₁ and G₂ the perfect crystals' ballistic conductances, the specific resistance is 1/G − (1/G₁ + 1/G₂)/2, a formula that takes the arriving electrons' directions to be randomised. 1 fΩ m² is 10⁻¹⁵ Ω m².", "adhesion": "The work of adhesion parts two materials. A bare lead is left with a perfect, pure face, for which any atoms come from or go to its bulk. Each half keeps the stack's plane lattice, and was shaken and relaxed by r²SCAN, with no search for reconstructions. The energies are single points with 24 k-points and 0.15 eV of smearing, extrapolated to none, each with a search for lower electronic states, which tries other magnetic orders in r²SCAN only. PBEsol and RPBE use r²SCAN's structures, scaled evenly to their own mean volume of the two leads."}, "checks_and_errors": {"resistance": "This method missed its lab check. On sharp joins of 27 pairs of elemental metals, the main method differed from the resistances measured in cold, mostly sputtered multilayers by a factor of 1.8 on average, with 16 too high, and several off by over threefold. A magnet counted by a quarter of the sum of its two spins' resistances. Without the 4 pairs that mix most in those samples the mean factor was 1.6. Where two pairs' measurements differ by over 75%, it ordered them rightly 83% of the time. Through a layer of h-BN it was many orders of magnitude under the one measurement, whose transferred sheet may not have been in clean contact. We found no usable measurement for a conducting liner, a residue or a compound's join. As a second code, SIESTA with TBtrans repeated 88 of our smaller junctions in PBEsol, on the same structures and by the same formula. Of those, 53 had a liner or residue, and 81 were drawn at random. It gave no result on 2 more. It hadn't finished 2 more. Our DFT code's whole resistance differed from SIESTA's by a median 1.9%, and by at most 17%.", "adhesion": "Works of adhesion missed our lab check, on 12 similar pairs, nearly all with Cu. Clean cells at 0 K differed from the measurements, most of which were made hot, by 99% of their size on average (10 too high).", "our_tests_of_these_stacks": "In 12 stacks, longer leads with refined k-points moved the resistance by under 4%, but by 9% through graphene. In eight, denser k-points moved the work by under 1%. Relaxing 4 Å more of each lead moved the work by up to 3%, and the resistance by up to 4% in six joins and by 5, 9 and 21% through three crystalline films. In 12 joins drawn at random, a search of twice the effort from another seed found a form over 0.01 J/m² lower once, by 0.02 J/m². Another orientation can change both values far more. ", "limits": "A real join is often rough, mixed or contaminated. A small repeat has no widely spaced misfit dislocations, and fixes the crystals' orientation and strain."}, "layers_in_r²SCAN": {"lower W": {"crystal": "bcc", "surface_cells": 11, "principal_strains_in_the_plane_percent": [1.7, -1.3], "strain_along_the_normal_percent": -0.2}, "upper TiSi2": {"crystal": "C54", "axes_of_its_indices_A": [4.8, 8.2, 8.5], "surface_cells": 4, "principal_strains_in_the_plane_percent": [1.3, -1.6], "strain_along_the_normal_percent": -0.1, "least_angle_between_its_closest_rows_and_those_of_the_crystal_below_deg": 12}, "atoms_added_to_the_lower_and_the_upper_lead's_perfect_face": [0, 0]}, "resistance": {"by_method": {"r²SCAN": {"specific_resistance_fOhm_m2": 2.01, "conductance_per_fOhm_m2": 0.28, "perfect_crystal's_ballistic_conductance_per_fOhm_m2": {"lower W": 0.804, "upper TiSi2": 0.53}, "percent_of_channels_reflected": {"lower W": 65.2, "upper TiSi2": 47.1}, "percent_that_must_reflect_for_want_of_a_channel_at_the_same_wavevector_of_this_cell": {"lower W": 35.0, "upper TiSi2": 1.0}, "change_in_the_resistance_on_every_other_k_point_percent": 1.7}, "PBEsol": {"specific_resistance_fOhm_m2": 1.95, "conductance_per_fOhm_m2": 0.2891, "perfect_crystal's_ballistic_conductance_per_fOhm_m2": {"lower W": 0.877, "upper TiSi2": 0.531}, "percent_of_channels_reflected": {"lower W": 67.0, "upper TiSi2": 45.5}, "percent_that_must_reflect_for_want_of_a_channel_at_the_same_wavevector_of_this_cell": {"lower W": 40.0, "upper TiSi2": 0.0}, "change_in_the_resistance_on_every_other_k_point_percent": 1.8}, "LAK": {"specific_resistance_fOhm_m2": 2.08, "conductance_per_fOhm_m2": 0.2678, "perfect_crystal's_ballistic_conductance_per_fOhm_m2": {"lower W": 0.697, "upper TiSi2": 0.531}, "percent_of_channels_reflected": {"lower W": 61.6, "upper TiSi2": 49.6}, "percent_that_must_reflect_for_want_of_a_channel_at_the_same_wavevector_of_this_cell": {"lower W": 26.0, "upper TiSi2": 3.0}, "change_in_the_resistance_on_every_other_k_point_percent": 3.9}, "PBEsol+SOC": {"specific_resistance_fOhm_m2": 2.05, "conductance_per_fOhm_m2": 0.273, "perfect_crystal's_ballistic_conductance_per_fOhm_m2": {"lower W": 0.747, "upper TiSi2": 0.528}, "percent_of_channels_reflected": {"lower W": 63.4, "upper TiSi2": 48.3}, "percent_that_must_reflect_for_want_of_a_channel_at_the_same_wavevector_of_this_cell": {"lower W": 30.0, "upper TiSi2": 1.0}, "change_in_the_resistance_on_every_other_k_point_percent": 2.7}}, "range_across_methods_as_percent_of_their_mean": 6.4, "what_it_adds_to_a_via_of_10_by_10_nm_in_r²SCAN_ohm": 20.1, "specific_resistance_if_the_join_scattered_every_electron_at_random_from_r²SCAN's_leads_fOhm_m2": 1.57}, "adhesion": {"lower W | upper TiSi2": {"work_of_adhesion_J_m2": {"r²SCAN": 4.32, "PBEsol": 4.5, "RPBE": 3.73}, "work_functions_of_the_parted_faces_in_r²SCAN_eV": {"lower half": 4.82, "upper half": 3.7}}}, "with_copper_for_comparison": {"Cu(111) | W(110)": {"specific_resistance_fOhm_m2": {"r²SCAN": 3.02, "PBEsol": 2.52, "LAK": 4.1, "PBEsol+SOC": 2.96}, "work_of_adhesion_J_m2": {"r²SCAN": 3.84, "PBEsol": 4.06, "RPBE": 3.1}}, "Cu(111) | C54 TiSi2(001)": {"specific_resistance_fOhm_m2": {"r²SCAN": 1.87, "PBEsol": 1.87, "LAK": 1.88}, "work_of_adhesion_J_m2": {"r²SCAN": 2.52, "PBEsol": 2.77, "RPBE": 1.93}}}, "bonds_and_charges_in_r²SCAN": {"lower W | upper TiSi2": {"spacing_of_the_two_first_layers_A": 2.25, "their_ranges_of_heights_A": [0.08, 0.3], "pairs_of_the_two_materials": {"W-Si": {"shortest_A": 2.46, "within_3.07_A": {"per_nm2": 23.0, "mean_A": 2.67}}, "W-Ti": {"shortest_A": 2.57, "within_3.48_A": {"per_nm2": 20.4, "mean_A": 3.08}}}, "atoms_at_the_interface": {"lower W": {"W": {"atoms": 11, "mean_bader_charge_e": -0.03}}, "upper TiSi2": {"Ti": {"atoms": 4, "mean_bader_charge_e": 1.23}, "Si": {"atoms": 8, "mean_bader_charge_e": -0.6}}}}, "the leads' deeper relaxed planes": {"lower W": {"W": {"atoms": 22, "mean_bader_charge_e": 0.01}}, "upper TiSi2": {"Ti": {"atoms": 8, "mean_bader_charge_e": 1.25}, "Si": {"atoms": 16, "mean_bader_charge_e": -0.62}}}, "net_bader_charge_e_per_nm2": {"lower W": -0.1, "upper TiSi2": 0.1}}, "structure": {"about": "The relaxed slab. Its first 22 atoms and its next 24 are perfect crystal, which the lower and the upper lead continue.", "cell_A": [[8.249, 0.0, 0.0], [0.3295, 9.5011, 0.0], [0.0, 0.0, 33.0]], "atoms_A": [["W", 6.059, 1.727, 8.737], ["W", 6.899, 4.319, 8.737], ["W", 7.739, 6.91, 8.737], ["W", 0.0, 0.0, 8.737], ["W", 0.84, 2.591, 8.737], ["W", 1.68, 5.182, 8.737], ["W", 2.519, 7.774, 8.737], ["W", 3.03, 0.864, 8.737], ["W", 3.869, 3.455, 8.737], ["W", 4.709, 6.046, 8.737], ["W", 5.549, 8.637, 8.737], ["W", 7.574, 2.159, 6.5], ["W", 0.165, 4.751, 6.5], ["W", 1.005, 7.342, 6.5], ["W", 1.515, 0.432, 6.5], ["W", 2.355, 3.023, 6.5], ["W", 3.194, 5.614, 6.5], ["W", 4.034, 8.206, 6.5], ["W", 4.544, 1.296, 6.5], ["W", 5.384, 3.887, 6.5], ["W", 6.224, 6.478, 6.5], ["W", 7.064, 9.069, 6.5], ["Ti", 5.973, 4.639, 24.15], ["Ti", 1.931, 7.014, 24.15], ["Ti", 6.138, 9.389, 24.15], ["Ti", 1.767, 2.263, 24.15], ["Si", 3.237, 4.61, 24.143], ["Si", 7.444, 6.985, 24.143], ["Si", 3.401, 9.36, 24.143], ["Si", 7.279, 2.234, 24.143], ["Si", 4.503, 2.293, 24.143], ["Si", 0.461, 4.668, 24.143], ["Si", 4.668, 7.043, 24.143], ["Si", 0.626, 9.418, 24.143], ["Ti", 3.952, 5.826, 26.264], ["Ti", 8.159, 8.202, 26.264], ["Ti", 3.788, 1.076, 26.264], ["Ti", 7.994, 3.451, 26.264], ["Si", 2.482, 3.48, 26.271], ["Si", 6.689, 5.856, 26.271], ["Si", 2.647, 8.231, 26.271], ["Si", 6.524, 1.105, 26.271], ["Si", 5.258, 3.422, 26.271], ["Si", 1.216, 5.797, 26.271], ["Si", 5.422, 8.172, 26.271], ["Si", 1.051, 1.047, 26.271], ["W", 1.571, 0.35, 15.478], ["W", 2.312, 2.939, 15.493], ["W", 3.093, 5.533, 15.418], ["W", 4.034, 8.205, 15.433], ["W", 4.646, 1.378, 15.418], ["W", 5.428, 3.971, 15.492], ["W", 6.169, 6.56, 15.477], ["W", 7.052, 9.086, 15.411], ["W", 7.608, 2.155, 15.409], ["W", 8.379, 4.754, 15.409], ["W", 1.016, 7.325, 15.41], ["W", 3.039, 0.863, 13.215], ["W", 3.869, 3.455, 13.229], ["W", 4.7, 6.046, 13.214], ["W", 5.546, 8.641, 13.201], ["W", 6.063, 1.742, 13.2], ["W", 6.895, 4.33, 13.204], ["W", 7.732, 6.918, 13.2], ["W", 0.006, -0.008, 13.201], ["W", 0.844, 2.579, 13.204], ["W", 1.676, 5.167, 13.199], ["W", 2.522, 7.77, 13.2], ["W", 4.545, 1.3, 10.982], ["W", 5.381, 3.892, 10.984], ["W", 6.221, 6.481, 10.978], ["W", 7.064, 9.073, 10.976], ["W", 7.576, 2.162, 10.977], ["W", 0.162, 4.748, 10.977], ["W", 1.004, 7.339, 10.976], ["W", 1.518, 0.429, 10.978], ["W", 2.358, 3.018, 10.984], ["W", 3.193, 5.61, 10.982], ["W", 4.034, 8.206, 10.977], ["Ti", 8.159, 8.202, 17.775], ["Ti", 3.618, 1.03, 17.749], ["Ti", 7.995, 3.452, 17.774], ["Ti", 4.122, 5.871, 17.749], ["Si", 6.823, 5.734, 17.707], ["Si", 2.537, 8.186, 17.529], ["Si", 6.531, 1.093, 17.566], ["Si", 2.568, 3.666, 17.829], ["Si", 1.212, 5.812, 17.564], ["Si", 5.532, 8.217, 17.53], ["Si", 0.918, 1.17, 17.711], ["Si", 5.169, 3.234, 17.824], ["Ti", 8.108, 5.821, 19.862], ["Ti", 4.035, 8.202, 19.736], ["Ti", 7.881, 1.082, 19.863], ["Ti", 3.87, 3.451, 19.935], ["Si", 5.388, 5.797, 19.881], ["Si", 1.305, 8.175, 19.876], ["Si", 5.16, 1.022, 19.842], ["Si", 1.156, 3.43, 19.894], ["Si", 6.583, 3.472, 19.893], ["Si", 2.58, 5.88, 19.842], ["Si", 6.764, 8.228, 19.876], ["Si", 2.352, 1.104, 19.881], ["Ti", 6.064, 7.014, 22.004], ["Ti", 2.005, 9.389, 22.004], ["Ti", 5.881, 2.245, 21.993], ["Ti", 1.859, 4.657, 21.994], ["Si", 4.591, 4.699, 22.013], ["Si", 0.541, 7.06, 21.997], ["Si", 4.729, 9.41, 21.969], ["Si", 0.372, 2.296, 22.0], ["Si", 7.368, 4.606, 22.0], ["Si", 3.34, 6.994, 21.969], ["Si", 7.529, 9.344, 21.997], ["Si", 3.149, 2.204, 22.013]]}, "run_times": ["r²SCAN relaxation of a bulk crystal, in our DFT code (1 atoms): 5 s on 8 vCPUs (AMD EPYC).", "r²SCAN relaxation of a bulk crystal, in our DFT code (6 atoms): 24 s on 16 vCPUs (AMD EPYC).", "r²SCAN relaxation of the bulk crystals on their common plane lattice, in our DFT code (6 atoms): 80 s on 16 vCPUs (AMD EPYC).", "search for the stack's forms with the learned potentials PET-MAD-XS and PET-MAD, 2 runs (115 atoms): 474 to 528 s each on 16 vCPUs (Intel Xeon).", "r²SCAN relaxation of the stack, in our DFT code, 5 runs (114 to 115 atoms): 20 to 23 s each on one H200.", "r²SCAN single point of a strained bulk crystal, in our DFT code (1 atoms): 38 s on 16 vCPUs (AMD EPYC).", "r²SCAN single point, in our DFT code, 3 runs (55 to 115 atoms): 27 to 54 s each on one H200.", "r²SCAN relaxation of one of the parted halves, in our DFT code, 2 runs (55 to 60 atoms): 9 to 10 s each on one H200.", "PBEsol relaxation of a bulk crystal, in our DFT code (1 atoms): 4 s on 8 vCPUs (AMD EPYC).", "PBEsol relaxation of a bulk crystal, in our DFT code (6 atoms): 32 s on 16 vCPUs (AMD EPYC).", "PBEsol single point, in our DFT code, 3 runs (55 to 115 atoms): 17 to 26 s each on one H200.", "RPBE relaxation of a bulk crystal, in our DFT code (1 atoms): 5 s on 8 vCPUs (AMD EPYC).", "RPBE relaxation of a bulk crystal, in our DFT code (6 atoms): 37 s on 16 vCPUs (AMD EPYC).", "RPBE single point, in our DFT code, 3 runs (55 to 115 atoms): 16 to 27 s each on one H200.", "r²SCAN transmission in our DFT code (242 atoms): 106 s on one H200.", "PBEsol transmission in our DFT code (242 atoms): 84 s on one H200.", "LAK transmission in our DFT code (242 atoms): 133 s on one H200.", "PBEsol+SOC transmission in our DFT code (242 atoms): 422 s on one H200."]}